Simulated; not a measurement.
{"formula": "RbPbIO6", "space_group": "P6_322", "property": "lattice thermal conductivity", "of": {"temperature_K": 600}, "method": {"name": "the phonons' Boltzmann equation with three-phonon, four-phonon and isotope scattering, and wave-like tunnelling between branches, on forces from r²SCAN", "program": "The DFT code, phono3py 4.13 and FourPhonon 1.3, with our own scripts for the force constants", "known_error": "In our test of r²SCAN near 300 K on 7 crystals with such strongly damped phonons, it was typically a factor of 1.4 from the measured value, and mostly too low."}, "notes": ["The crystal is taken as perfectly ordered, and any mixing of its elements on one kind of site, as in a solid solution, would usually lower the conductivity, and greatly if their masses differ widely.", "The conductivity is a mean over directions, for the perfect lattice as it is at 0 K, whether or not that survives to this temperature.", "The force constants were fitted to the forces in 78 randomly displaced supercells, with Born charges found by perturbation theory with r²SCAN.", "The strongest bonds set the cubic forces' share, which says little of a loosely held atom.", "The carriers' medians are weighted by the heat that each mode carries, and that of the free path needn't be the product of the other two. These medians follow whichever modes still carry the heat, so more scattering can raise them.", "The carriers' speed along a direction is only its part that way, and the figures that name no direction are of the mean.", "Branches are counted from the lowest at each wavevector.", "The phonons' mesh has 405 wavevectors, and a listed mode's share of the heat is that of all its equivalent wavevectors together. The modes nearest Γ also stand for the longer waves that the mesh misses, so their shares, and those of the lowest frequencies, depend on the mesh. The four-phonon rates are sampled at random, so the lifetime and share of a mode that is scattered mostly that way can be far off.", "Tunnelling between branches is in the conductivity, and is left out of the shares of the heat and of the medians.", "Wavevectors q are in the reciprocal axes of the conventional cell.", "The vibrations are calculated without spin–orbit coupling, which can shift them with such heavy atoms.", "The remaining notes are on the crystal's structure and ground state.", "The gap in r²SCAN is typically 20 to 30% too narrow, by our tests."], "caution": "Some of these results are doubtful; see the notes after them.", "values": {"conductivity_W_per_m_K": 1.3, "conductivity_by_axis_W_per_m_K": {"a": 1.7, "b": 1.7, "c": 0.49}, "isotopically_pure_conductivity_W_per_m_K": 1.3, "conductivity_in_100_nm_grains_W_per_m_K": 1.1, "conductivity_by_axis_within_one_100_nm_grain_W_per_m_K": {"a": 1.4, "b": 1.4, "c": 0.44}, "frequency_below_which_heat_is_carried_in_100_nm_grains_cm-1": {"50%": 45, "90%": 170}, "percent_of_heat_by_the_lowest_three_branches_in_100_nm_grains": 35, "lattice_thermal_diffusivity_mm2_per_s": 0.6, "isochoric_heat_capacity_MJ_per_m3_K": 2.14, "heat_carriers": {"median_free_path_nm": 8.8, "median_speed_km_per_s": 2.0, "median_lifetime_ps": 4.7, "percent_of_heat_capacity_that_carries_half_the_heat": 1.1}, "heat_carriers_along_the_best_direction": {"median_speed_km_per_s": 1.8, "median_lifetime_ps": 4.6, "percent_of_heat_capacity_that_carries_half_the_heat": 0.6}, "heat_carriers_along_the_worst_direction": {"median_speed_km_per_s": 1.4, "median_lifetime_ps": 7.3, "percent_of_heat_capacity_that_carries_half_the_heat": 0.3}, "frequency_below_which_heat_is_carried_cm-1": {"50%": 42, "90%": 138}, "percent_of_heat_by_frequency_cm-1": {"0 to 25": 13, "25 to 50": 53, "50 to 75": 11, "75 to 100": 5, "100 to 125": 5, "125 to 150": 4, "150 to 175": 1, "175 to 200": 1, "200 to 225": 3, "over 225": 4}, "percent_of_heat_by_branch": {"1": 7, "2": 17, "3": 12, "4": 28, "5": 8, "6": 4, "7 to 54": 25}, "modes_that_carry_the_most_heat": [{"branch": 4, "at": "q = (1/9, 0, 0)", "equivalent_wavevectors": 6, "frequency_cm-1": 38, "speed_km_per_s": 4.7, "lifetime_ps": 14, "percent_of_heat": 10.7}, {"branch": 4, "at": "q = (1/9, 0, 1/5)", "equivalent_wavevectors": 12, "frequency_cm-1": 39, "speed_km_per_s": 4.4, "lifetime_ps": 8.7, "percent_of_heat": 9.8}, {"branch": 2, "at": "q = (1/9, 0, 0)", "equivalent_wavevectors": 6, "frequency_cm-1": 16, "speed_km_per_s": 2.0, "lifetime_ps": 38, "percent_of_heat": 5.3}, {"branch": 5, "at": "q = (1/9, 0, 2/5)", "equivalent_wavevectors": 12, "frequency_cm-1": 42, "speed_km_per_s": 3.9, "lifetime_ps": 5.6, "percent_of_heat": 3.8}, {"branch": 2, "at": "q = (1/9, 0, 1/5)", "equivalent_wavevectors": 12, "frequency_cm-1": 18, "speed_km_per_s": 1.9, "lifetime_ps": 12, "percent_of_heat": 2.4}, {"branch": 2, "at": "q = (1/9, 1/9, 1/5)", "equivalent_wavevectors": 12, "frequency_cm-1": 30, "speed_km_per_s": 2.0, "lifetime_ps": 9.1, "percent_of_heat": 1.6}, {"branch": 3, "at": "q = (2/9, 1/9, 1/5)", "equivalent_wavevectors": 24, "frequency_cm-1": 41, "speed_km_per_s": 1.7, "lifetime_ps": 7.0, "percent_of_heat": 1.6}, {"branch": 2, "at": "q = (1/9, 1/9, 0)", "equivalent_wavevectors": 6, "frequency_cm-1": 28, "speed_km_per_s": 2.0, "lifetime_ps": 14, "percent_of_heat": 1.3}], "heat_capacity_weighted_anharmonic_linewidth_percent_of_frequency": 4.8, "cubic_forces_at_classical_thermal_displacements_percent_of_harmonic": 20, "four_phonon_percent_of_heat_carrying_phonons_scattering": 19, "tunnelling_percent_of_conductivity": 17}, "structure": {"cell": {"a": 5.469, "c": 12.496}, "sites": [["Rb", "2a", 0, 0, 0], ["Pb", "2c", "1/3", "2/3", 0.25], ["I", "2d", "1/3", "2/3", 0.75], ["O", "12i", 0.039, 0.3994, 0.8387]], "relaxed_in": "r²SCAN", "starting_structure": "a calculated one from the Materials Project"}, "ground_state": {"method": "r²SCAN", "program": "dft", "energy_above_hull_meV_per_atom": 33, "magnetic_order": "none"}, "notes_on_the_results": {"notes": ["The conductivity would be 25% higher without four-phonon scattering, and 1% lower in the relaxation-time approximation.", "Our own correction for the longest sound waves, which phono3py's mesh samples poorly, gives 12% of the conductivity.", "The grains' walls are taken to scatter every phonon. The conductivity in grains includes 0.22 W/(m K) of tunnelling, which was calculated again with the walls' scattering added to the modes' widths. The values by axis within one grain include tunnelling.", "Tunnelling isn't calculated again for the mean values without four-phonon scattering and with one isotope of each element, but is held at 0.21 W/(m K).", "By the fitted force constants, the lowest optical mode at Γ is 30 cm⁻¹, moving the atoms mostly perpendicular to c, with 49% of its kinetic energy on Pb, 29% on I and 22% on O; and the lowest mode of the waves that double the cell, at A, is 20 cm⁻¹, moving the atoms mostly perpendicular to c, with 43% of its kinetic energy on Pb, 26% on I, 20% on O and 11% on Rb. Under 40 cm⁻¹ the fit can be off by tens of cm⁻¹, and can hide a weak instability. A mode can be low because its atoms are heavy, so these shares needn't show which atom is held most loosely.", "At 600 K its phonons are strongly damped. Heat then also shifts their frequencies, which is left out, and can change the value by a third or more.", "A separate calculation of its harmonic spectrum, by frozen waves, found no imaginary mode at its own wavevectors."]}, "run_times": {"this_property": ["Drawing of randomly displaced supercells: 2 s on 4 vCPUs (Intel Xeon).", "r²SCAN single point, 66 runs: from 5 s (72 atoms, 3 k-points) to 25 s (90 atoms, 2×2×2 k-mesh) on 16 vCPUs, summing to 13 min.", "r²SCAN single point, 16 runs (54 atoms): from 15 s to 24 s (both of those: 4 k-points) on 4 vCPUs (AMD EPYC), summing to 5.2 min.", "r²SCAN DFPT permittivity and Born charges with their ground state (18 atoms, 75 k-points, further k-points of its own for the field's response): 21 s on 16 vCPUs (AMD EPYC).", "phono3py and FourPhonon, phonon Boltzmann transport with three-phonon scattering and randomly sampled four-phonon processes, after a fit of force constants to given forces (18 atoms, 405 three-phonon q-points): 4.7 min on 16 vCPUs (Intel Xeon).", "Together these used 5.1 vCPU-hours."]}}